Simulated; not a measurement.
{"material": "amorphous SiO₂/largely crystalline HfO₂ with an oxide layer of 75% La and 25% P", "family": "dipole layers between amorphous silica and largely crystalline hafnia", "design": {"dopant": "La", "codopant": "P", "share": 25}, "added_cations_1e14_per_cm2": {"La": 5.44, "P": 1.81}, "method": "Learned potentials made this structure. NEP89 quenched the two films, and PET-MAD relaxed them, and then, with every mass set to 25 u, melted the middle of the stack at 5000 K, held it at 3200 K for 4.5 ps, cooled it to 1400 K in 9 ps and then to 100 K, and relaxed it. r²SCAN at 500 eV (PAW, Γ point, dipole correction) then relaxed it for up to 12 steps, towards 0.12 eV/Å. Atoms tagged 0 stayed where the potentials put them, and those tagged 2 moved as one body. The undoped stacks' and crystalline oxides' values were calculated beforehand in the DFT code, with the same PAW files. A threshold shift is the vacuum step of a blank, which is the same stack with a layer of HfO₂, less this stack's. In trials with P alone, no chain of bonds joined the silica to the hafnia in 3 of 16 cells. The shift of such a cell is that of two separate faces with the oxide between them, and not of a bonded gate stack.", "check_against_measurements": "This method missed its check: for six elements, differences between mean shifts were 0.32 V off, where 0.25 was allowed and predicting no change gives 0.44. That supports a large change's direction, and not its size. The other quantities are unchecked. No measured shift was compared for P.", "limits": "There is no silicon channel, gate metal or fixed charge, and the layer was put at the interface by hand. The potentials have no explicit long-range electrostatics. PET-MAD's energies favour large dipoles more than r²SCAN's do, so it probably exaggerates differences between layers. The slab's free faces can set its gap. The melt's height is fixed by an assumed volume for each oxide, which the added thickness mostly repeats.", "note": "This is one small glass. Its step scatters from glass to glass by 0.6 to 1.2 V, depending on the layer, so only the mean of many is a prediction. A state's shares are as the DFT code divides it among the atoms, and another division would give other shares.", "zero_of_the_shifts": "The blank only adds HfO₂ to HfO₂, which should shift nothing, yet its vacuum step lies 0.26 ± 0.05 V from that of the stack with no layer, for an unknown cause. So the zero of these shifts is unsure by about that much, and those from the blank were mostly more negative than the measured ones.", "threshold_shift_of_all_cells_V": {"mean": -0.515, "standard_error": 0.074, "cells": 128, "mean_from_the_stack_with_no_layer": -0.25}, "r2SCAN": {"vacuum_step_hafnia_less_silica_eV": -1.467, "slab_gap_eV": 4.242, "highest_filled_state_shares": {"O": 0.94, "Si": 0.01, "Hf": 0.0, "La": 0.04, "P": 0.0}, "lowest_empty_state_shares": {"O": 0.49, "Si": 0.01, "Hf": 0.31, "La": 0.18, "P": 0.0}, "threshold_shift_V": -0.532, "largest_force_left_eV_per_angstrom": 0.07, "dopants": {"La": {"effective_coordination_number": 5.15, "oxygen_bond_angstrom": 2.406, "share_of_its_oxygens_on_Si": 0.33, "share_of_its_oxygens_on_Hf": 0.42}, "P": {"effective_coordination_number": 3.96, "oxygen_bond_angstrom": 1.543, "share_of_its_oxygens_on_Si": 0.0, "share_of_its_oxygens_on_Hf": 0.25}}, "Si_O_Si_bridges": 45, "oxygens_on_one_Si": 6, "O_O_bonds": 0}, "HSE06_on_that_structure": {"vacuum_step_hafnia_less_silica_eV": -1.594, "slab_gap_eV": 5.267}, "structure_from_the_learned_potentials": {"cell_angstrom": [10.5, 10.5, 30.0], "elements": "O O O O Si O O Si O O O Si O O Si O O Si O O O O O O O O O O Si O Si O Si O O Si O Si O O O O Si O Si O O Si O O Si Si Si O O Si O O O O O Si Si O Si Si O Si Si Si O O O O O O O O O O O Hf Hf O Hf Hf O O O O O O O O O O O O O Hf O Hf O Hf O O O Hf O O O O Hf O O O O O Hf O Hf O Hf Hf Hf Hf Hf Hf Hf Hf O O O Hf Hf O O Hf O O O Hf O Hf O La La O La O O O O P La O O La O O O O O La P O", "tags": "1011110101001111001100110100100110001000100101010101011100000001010010011121111122212121112221212222221212111222111122121121111121221222222211121111111111111111111111", "positions_angstrom": [[2.837, 3.085, 11.646], [8.316, 8.392, 5.537], [4.619, 9.461, 13.925], [1.664, 2.295, 9.605], [3.084, 3.201, 10.012], [7.637, 7.189, 11.976], [6.318, 6.711, 5.359], [1.715, 2.245, 12.52], [1.421, 1.264, 5.613], [6.284, 0.883, 10.43], [6.534, 1.057, 6.038], [5.37, 5.598, 6.05], [3.806, 0.082, 10.396], [4.334, 6.598, 12.059], [7.163, 8.543, 11.231], [0.194, 2.705, 12.096], [9.181, 1.003, 5.679], [1.27, 0.757, 8.91], [8.485, 3.627, 17.255], [8.197, 2.051, 11.831], [0.269, 9.429, 5.814], [5.67, 9.144, 5.846], [8.148, 8.814, 9.996], [3.69, 7.372, 9.439], [2.613, 5.385, 7.654], [8.86, 4.667, 12.271], [7.86, 4.992, 8.215], [8.038, 2.604, 7.396], [5.765, 10.497, 14.363], [3.978, 0.631, 5.814], [2.709, 4.539, 6.27], [9.296, 6.154, 10.196], [4.17, 7.726, 10.961], [3.137, 3.019, 6.567], [5.168, 0.045, 8.111], [8.206, 8.943, 8.438], [1.26, 10.067, 9.978], [0.126, 0.5, 6.196], [1.202, 4.577, 5.677], [2.591, 0.856, 7.983], [3.617, 4.741, 9.645], [9.595, 8.329, 7.859], [6.825, 8.054, 6.12], [10.064, 7.086, 12.72], [2.78, 1.459, 6.482], [4.384, 2.365, 9.434], [8.992, 4.563, 5.875], [9.032, 6.256, 11.823], [10.44, 6.802, 5.885], [6.118, 1.122, 13.187], [10.389, 5.257, 6.358], [2.46, 10.115, 11.118], [3.793, 6.082, 8.494], [7.6, 9.868, 12.128], [9.341, 3.576, 9.946], [7.036, 0.925, 11.868], [3.939, 5.173, 5.382], [8.042, 10.459, 7.872], [7.034, 8.044, 7.749], [0.086, 0.824, 7.809], [4.993, 6.322, 7.451], [9.786, 8.22, 6.244], [7.77, 4.099, 6.865], [5.605, 8.523, 10.826], [9.235, 4.966, 9.084], [4.92, 0.845, 9.527], [6.305, 4.276, 6.207], [5.329, 0.082, 6.488], [9.28, 3.25, 11.543], [7.97, 1.132, 6.76], [10.423, 5.112, 7.992], [2.898, 8.626, 11.616], [9.893, 7.122, 20.977], [10.219, 3.574, 20.91], [5.75, 7.067, 24.587], [5.507, 7.216, 15.426], [4.617, 3.526, 21.007], [9.954, 1.72, 18.889], [4.472, 0.068, 20.916], [7.936, 6.601, 14.807], [8.513, 1.815, 22.825], [1.793, 8.812, 24.213], [4.379, 0.063, 23.114], [4.579, 1.465, 18.738], [9.627, 3.565, 23.114], [5.848, 5.193, 20.408], [5.791, 5.31, 22.631], [9.864, 9.304, 18.709], [7.714, 5.119, 20.083], [7.189, 8.816, 19.16], [8.192, 7.061, 24.639], [2.941, 0.063, 24.638], [3.264, 5.314, 22.826], [3.071, 5.367, 14.989], [0.5, 7.065, 24.585], [2.37, 4.949, 19.686], [5.75, 3.563, 24.589], [0.543, 8.811, 22.628], [2.941, 3.563, 24.641], [1.792, 5.313, 24.213], [8.192, 0.062, 24.637], [7.045, 8.812, 24.215], [1.783, 10.425, 20.523], [1.793, 1.811, 24.213], [2.136, 0.208, 17.273], [0.541, 5.314, 22.627], [1.824, 2.379, 14.11], [0.545, 8.748, 20.429], [4.845, 7.064, 20.884], [3.264, 1.814, 22.825], [8.515, 8.812, 22.824], [8.512, 5.314, 22.823], [0.563, 9.294, 17.125], [2.235, 2.181, 19.398], [10.151, 5.227, 18.812], [6.952, 0.064, 20.849], [8.192, 3.564, 24.641], [5.791, 1.805, 22.631], [3.211, 6.956, 19.187], [0.54, 1.804, 22.629], [3.708, 3.565, 18.986], [9.82, 0.025, 21.002], [7.044, 1.811, 24.215], [5.748, 8.956, 20.505], [3.12, 0.062, 19.041], [0.612, 5.502, 20.533], [0.624, 1.67, 20.491], [8.786, 3.655, 19.209], [4.378, 3.564, 23.117], [5.835, 1.773, 20.449], [2.941, 7.062, 24.639], [5.792, 8.811, 22.631], [10.337, 0.046, 15.767], [9.629, 0.064, 23.112], [7.044, 5.313, 24.215], [3.264, 8.813, 22.824], [0.501, 3.565, 24.583], [4.379, 7.065, 23.114], [5.751, 0.064, 24.587], [0.5, 0.063, 24.585], [1.084, 4.5, 16.274], [8.376, 0.187, 19.377], [3.32, 3.804, 16.985], [9.629, 7.064, 23.112], [1.92, 7.174, 20.728], [9.528, 5.718, 16.614], [9.133, 8.665, 14.164], [7.326, 0.663, 17.769], [1.078, 1.988, 16.125], [2.589, 6.292, 17.263], [7.769, 2.17, 20.13], [5.878, 3.462, 18.988], [7.238, 6.74, 17.117], [6.699, 6.288, 15.724], [6.267, 9.16, 17.059], [0.012, 7.784, 15.97], [1.913, 0.607, 12.253], [3.634, 7.423, 13.983], [1.831, 8.54, 18.67], [6.349, 4.814, 15.656], [4.404, 8.846, 18.861], [5.362, 0.771, 15.733], [4.656, 5.57, 18.832], [6.329, 2.639, 16.763], [2.536, 5.038, 16.352], [7.135, 9.658, 14.832]]}, "structure_after_r2SCAN": {"cell_angstrom": [10.5, 10.5, 30.0], "elements": "O O O O Si O O Si O O O Si O O Si O O Si O O O O O O O O O O Si O Si O Si O O Si O Si O O O O Si O Si O O Si O O Si Si Si O O Si O O O O O Si Si O Si Si O Si Si Si O O O O O O O O O O O Hf Hf O Hf Hf O O O O O O O O O O O O O Hf O Hf O Hf O O O Hf O O O O Hf O O O O O Hf O Hf O Hf Hf Hf Hf Hf Hf Hf Hf O O O Hf Hf O O Hf O O O Hf O Hf O La La O La O O O O P La O O La O O O O O La P O", "tags": "1011110101001111001100110100100110001000100101010101011100000001010010011121111122212121112221212222221212111222111122121121111121221222222211121111111111111111111111", "positions_angstrom": [[2.818, 3.108, 11.637], [8.316, 8.392, 5.537], [4.467, 9.487, 13.88], [1.661, 2.3, 9.59], [3.076, 3.207, 10.008], [7.583, 7.164, 11.931], [6.318, 6.711, 5.359], [1.697, 2.267, 12.507], [1.421, 1.264, 5.613], [6.285, 0.892, 10.41], [6.534, 1.057, 6.038], [5.37, 5.598, 6.05], [3.806, 0.091, 10.386], [4.298, 6.595, 12.009], [7.141, 8.544, 11.22], [0.171, 2.689, 12.068], [9.181, 1.003, 5.679], [1.27, 0.757, 8.91], [8.331, 3.626, 17.288], [8.166, 2.056, 11.849], [0.269, 9.429, 5.814], [5.67, 9.144, 5.846], [8.139, 8.821, 9.995], [3.683, 7.39, 9.409], [2.613, 5.385, 7.654], [8.843, 4.666, 12.263], [7.86, 4.992, 8.215], [8.038, 2.604, 7.396], [5.626, 10.503, 14.325], [3.978, 0.631, 5.814], [2.709, 4.539, 6.27], [9.298, 6.154, 10.193], [4.153, 7.743, 10.933], [3.137, 3.019, 6.567], [5.168, 0.045, 8.111], [8.206, 8.943, 8.438], [1.254, 10.074, 9.978], [0.126, 0.5, 6.196], [1.202, 4.577, 5.677], [2.591, 0.856, 7.983], [3.613, 4.749, 9.638], [9.595, 8.329, 7.859], [6.825, 8.054, 6.12], [9.992, 7.112, 12.725], [2.78, 1.459, 6.482], [4.373, 2.374, 9.42], [8.992, 4.563, 5.875], [8.998, 6.257, 11.812], [10.44, 6.802, 5.885], [6.041, 1.107, 13.15], [10.389, 5.257, 6.358], [2.462, 10.134, 11.109], [3.793, 6.082, 8.494], [7.57, 9.866, 12.125], [9.322, 3.573, 9.937], [7.004, 0.925, 11.863], [3.939, 5.173, 5.382], [8.042, 10.459, 7.872], [7.034, 8.044, 7.749], [0.086, 0.824, 7.809], [4.993, 6.322, 7.451], [9.786, 8.22, 6.244], [7.77, 4.099, 6.865], [5.582, 8.545, 10.818], [9.235, 4.966, 9.084], [4.917, 0.858, 9.518], [6.305, 4.276, 6.207], [5.329, 0.082, 6.488], [9.255, 3.248, 11.533], [7.97, 1.132, 6.76], [10.423, 5.112, 7.992], [2.869, 8.63, 11.577], [9.682, 7.136, 21.002], [10.02, 3.577, 20.946], [5.549, 7.082, 24.615], [5.33, 7.226, 15.424], [4.414, 3.543, 21.035], [9.779, 1.731, 18.928], [4.254, 0.088, 20.944], [7.767, 6.616, 14.814], [8.312, 1.83, 22.852], [1.592, 8.827, 24.241], [4.178, 0.078, 23.142], [4.401, 1.456, 18.748], [9.425, 3.58, 23.142], [5.644, 5.196, 20.424], [5.59, 5.325, 22.659], [9.665, 9.333, 18.726], [7.511, 5.058, 20.144], [6.972, 8.832, 19.177], [7.991, 7.076, 24.667], [2.739, 0.078, 24.665], [3.063, 5.329, 22.853], [2.881, 5.418, 15.022], [0.298, 7.08, 24.613], [2.162, 4.955, 19.722], [5.549, 3.578, 24.616], [0.341, 8.826, 22.656], [2.74, 3.578, 24.669], [1.591, 5.328, 24.241], [7.99, 0.077, 24.665], [6.844, 8.827, 24.242], [1.571, 10.419, 20.557], [1.592, 1.826, 24.241], [1.943, 0.237, 17.305], [0.34, 5.329, 22.655], [1.787, 2.415, 14.095], [0.331, 8.758, 20.444], [4.631, 7.077, 20.91], [3.062, 1.829, 22.852], [8.314, 8.827, 22.852], [8.311, 5.329, 22.851], [0.378, 9.322, 17.156], [2.07, 2.168, 19.474], [9.952, 5.238, 18.851], [6.727, 0.083, 20.866], [7.99, 3.58, 24.668], [5.59, 1.82, 22.659], [2.997, 6.968, 19.212], [0.339, 1.819, 22.657], [3.498, 3.58, 18.999], [9.606, 0.037, 21.028], [6.842, 1.826, 24.243], [5.536, 8.97, 20.52], [2.916, 0.085, 19.083], [0.413, 5.514, 20.57], [0.435, 1.671, 20.528], [8.63, 3.64, 19.241], [4.177, 3.579, 23.145], [5.616, 1.788, 20.472], [2.74, 7.078, 24.666], [5.59, 8.826, 22.658], [10.198, 0.034, 15.721], [9.428, 0.079, 23.14], [6.842, 5.328, 24.243], [3.062, 8.828, 22.852], [0.299, 3.58, 24.611], [4.177, 7.08, 23.142], [5.55, 0.079, 24.614], [0.298, 0.078, 24.613], [0.864, 4.52, 16.226], [8.162, 0.187, 19.391], [3.067, 3.819, 17.004], [9.428, 7.079, 23.14], [1.709, 7.189, 20.753], [9.333, 5.738, 16.668], [8.999, 8.682, 14.184], [7.204, 0.633, 17.719], [0.928, 1.992, 16.074], [2.34, 6.288, 17.301], [7.54, 2.157, 20.083], [5.645, 3.484, 19.002], [7.058, 6.818, 17.12], [6.535, 6.321, 15.736], [6.044, 9.185, 17.057], [-0.18, 7.801, 16.037], [1.926, 0.638, 12.235], [3.52, 7.4, 13.912], [1.623, 8.551, 18.69], [6.206, 4.844, 15.713], [4.194, 8.865, 18.884], [5.218, 0.791, 15.688], [4.437, 5.58, 18.856], [6.182, 2.636, 16.777], [2.311, 5.062, 16.36], [6.971, 9.651, 14.817]]}, "run_times": ["melt and quench of 2 cells with the learned potential PET-MAD, 64 runs (166 atoms): 2,518 to 6,995 s each on 4 vCPUs (AMD EPYC, Intel Xeon).", "r²SCAN relaxation, 128 runs (166 atoms): 120 to 967 s each on 16 vCPUs (AMD EPYC, Intel Xeon).", "HSE06 single point, 4 runs (166 atoms): 465 to 1,938 s each on 16 vCPUs (AMD EPYC, Intel Xeon)."]}